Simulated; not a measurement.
{"formula": "ZnP4", "space_group": "P2_1/c", "property": "refractive index and optical absorption", "method": {"name": "r²SCAN by independent particles, moved to HSE06's gap, without excitons, local fields, phonons or spin–orbit coupling", "program": "dft", "known_error": "In our tests on 54 crystals with direct gaps over 1.2 eV, it missed the refractive index measured below the gap by 3% on average, while Abbe numbers were about a quarter too high, and absorption near the edge was often only half the measured."}, "caution": "Some of these results are doubtful; see the notes after them.", "structure": {"cell": {"a": 5.027, "b": 5.023, "c": 7.404, "beta": 100.59}, "sites": [["Zn", "2a", 0, 0, 0], ["P", "4e", 0.2398, 0.2088, 0.7466], ["P", "4e", 0.3947, 0.6141, 0.0965]], "relaxed_in": "r²SCAN", "starting_structure": "a calculated one from the Alexandria database"}, "values": {"refractive_index_at_long_wavelengths": 3.48, "electronic_permittivity": 12.1, "refractive_index_at_589_nm": 3.99, "refractive_index_at_589_nm_by_polarisation": {"at 44° from a": 3.79, "along b": 4.04, "at 34° from c": 4.14}, "birefringence_at_long_wavelengths": 0.218, "birefringence_at_589_nm": 0.343, "abbe_number": null, "onset_of_direct_absorption_at_1_per_μm_eV": 1.19, "onset_above_band_gap_eV": 0.51, "onset_of_direct_absorption_at_10_per_μm_eV": 2.37, "direct_absorption_at_589_nm_per_μm": 7.2, "efficiency_of_an_ideal_solar_cell_0.5_μm_thick_by_direct_absorption_percent": 15.5}, "ground_state": {"method": "r²SCAN", "program": "dft", "energy_above_hull_meV_per_atom": 49, "magnetic_order": "none"}, "notes_on_the_results": {"notes": ["Every transition is moved up by 0.39 eV, which makes the least direct gap 0.85 eV, as in HSE06. The band gap in HSE06 is 0.69 eV, and without phonons nothing is absorbed between the two.", "The transition across r²SCAN's least direct gap, at Γ, is forbidden or nearly so: its Kane energy 2|p|²/m is under 0.01 eV. The first transition at that point whose mean Kane energy is 1 eV or more lies 0.30 eV higher.", "Direct absorption that is under 1 per μm, but can still matter in a thick piece, begins at the least direct gap of 0.85 eV.", "Some polarisation reaches 1 per μm at 0.92 eV, and at 1.56 eV all of them do, a spread of 0.65 eV. The first polarisation lies along b and the last at 45° from a, 90° apart.", "Up to 8 eV, the mean ε₂, smoothed by 0.1 eV, has a peak of 20 at 4.3 eV.", "Light of 589 nm lies above the direct gap, so the index there is the real part of a complex one, which we haven't tested and which can change fast with the wavelength. The mean index rises by 0.2856 from 656 to 486 nm, for an Abbe number of 10.5, which doesn't count, since the crystal absorbs at or near those wavelengths.", "Sunlight (AM1.5G) offers 61.0 mA/cm² above the band gap of 0.69 eV, of which a film 500 nm thick on a mirror, with no reflection at its front, absorbs 41.9 by direct transitions. With only the radiative loss of a perfect absorber with that gap, a film's efficiency would be 15.5%.", "The onsets share the error of HSE06's gap. In our tests on 27 semiconductors to which it gave under 1 eV, HSE06 missed the measured gap by 0.2 eV on average.", "The remaining notes are on the crystal's structure and ground state.", "In r²SCAN, a gap as narrow as this crystal's is often half the real one, or less."]}, "run_times": {"this_property": ["HSE06 single point with band energies, 2 runs (10 atoms, 90 k-points): 15 s (bands at 5 k-points) and 16 s (bands at 2 k-points) on 16 vCPUs (AMD EPYC).", "r²SCAN single point with independent-particle optics (10 atoms, 200 k-points, 100-point k-mesh for the optics, 69 bands, k·p interpolation between the k-points): 34 s on 4 vCPUs (AMD EPYC).", "r²SCAN single point with independent-particle optics (10 atoms, 200 k-points, 1 k-point for the optics, 13 empty bands): 15 s on 4 vCPUs (AMD EPYC).", "Together these used 12 vCPU-minutes."]}}